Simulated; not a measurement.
{"formula": "C24H24N6O8S2Zn", "space_group": "P-1", "property": "effective masses", "method": {"name": "r²SCAN+rVV10 without spin–orbit coupling or phonons, as the bare bands' conductivity masses, averaged over each edge's carriers at 300 K", "program": "The DFT code and BoltzTraP2 26.3.1"}, "notes": ["A carrier's mass is the harmonic mean over directions.", "The distance to the next band is the least at one k-point, among the states within 0.1 eV of the edge.", "A density-of-states mass gives the effective density of states at 300 K, and can lie under the conductivity mass where a band isn't parabolic.", "Coordinates of k are in the reciprocal axes of the conventional cell.", "The remaining notes are on the crystal's structure and ground state.", "The gap in r²SCAN+rVV10 is typically 20 to 30% too narrow, by our tests."], "caution": "Some of these results are doubtful; see the notes after them.", "values": {"electron_mass_mₑ": 6.1, "electron_masses_by_direction_mₑ": {"at 10° from [101]": 3.2, "at 30° from a": 9.4, "at 18° from [110]": 13}, "electron_density_of_states_mass_mₑ": 5.3, "effective_density_of_conduction_states_at_300_K_per_cm3": 3.1e+20, "conduction_bottom_at": "zone-boundary point k = (−0.5, 0.5, 0.5)", "distance_to_the_next_conduction_band_eV": 0.09, "hole_mass_mₑ": 2.6, "hole_masses_by_direction_mₑ": {"at 15° from [101]": 1.4, "at 27° from [1−10]": 3.4, "at 21° from [110]": 8.1}, "hole_density_of_states_mass_mₑ": 2.6, "effective_density_of_valence_states_at_300_K_per_cm3": 1e+20, "valence_top_at": "zone-boundary point k = (0, 0.5, 0)", "distance_to_the_next_valence_band_eV": 0.2}, "structure": {"cell": {"a": 5.848, "b": 6.85, "c": 15.233, "alpha": 100.96, "beta": 99.56, "gamma": 96.75}, "sites": [["N", "2i", 0.1753, 0.7606, 0.5305], ["N", "2i", 0.2508, 0.2492, 0.0838], ["N", "2i", 0.3888, 0.7428, 0.5508], ["H", "2i", 0.0491, 0.3584, 0.2267], ["H", "2i", 0.1757, 0.3753, 0.0797], ["H", "2i", 0.211, 0.6803, 0.9672], ["H", "2i", 0.1818, 0.8662, 0.6947], ["H", "2i", 0.2574, 0.3261, 0.5505], ["H", "2i", 0.2137, 0.3539, 0.3876], ["H", "2i", 0.2796, 0.8498, 0.2465], ["H", "2i", 0.3626, 0.8042, 0.0574], ["H", "2i", 0.3843, 0.2509, 0.0485], ["H", "2i", 0.3497, 0.8696, 0.8554], ["H", "2i", 0.4136, 0.3523, 0.7159], ["H", "2i", 0.4354, 0.8645, 0.4104], ["Zn", "1a", 0, 0, 0], ["C", "2i", 0.0753, 0.2554, 0.7435], ["C", "2i", 0.0991, 0.7626, 0.4382], ["C", "2i", 0.1416, 0.2909, 0.5959], ["C", "2i", 0.1638, 0.8081, 0.2909], ["C", "2i", 0.2175, 0.3103, 0.2443], ["C", "2i", 0.2288, 0.3038, 0.6876], ["C", "2i", 0.2509, 0.8161, 0.3817], ["C", "2i", 0.3099, 0.3091, 0.3339], ["C", "2i", 0.3424, 0.249, 0.1762], ["C", "2i", 0.349, 0.8163, 0.7123], ["C", "2i", 0.4428, 0.8178, 0.8018], ["C", "2i", 0.4707, 0.7499, 0.6434], ["O", "2i", 0.0781, 0.4478, 0.908], ["O", "2i", 0.0871, 0.0893, 0.8825], ["O", "2i", 0.2725, 0.82, -0.0002], ["O", "2i", 0.4349, 0.32, 0.8767], ["S", "2i", 0.1793, 0.2807, 0.861]], "relaxed_in": "r²SCAN+rVV10", "starting_structure": "a measured one from the Crystallography Open Database"}, "ground_state": {"method": "r²SCAN+rVV10", "program": "dft", "energy_above_hull_meV_per_atom": 241, "magnetic_order": "none"}, "notes_on_the_results": {"on_the_method": {"known_error": "We have no test on bands as narrow as its electrons', whose masses depend strongly on the functional, and whose real carriers often hop as small polarons, while in our tests the holes' masses of nine semiconductors were 13% off HSE06's."}}, "run_times": {"this_property": ["r²SCAN+rVV10 single point with band energies, 5 runs (65 atoms, 24 k-points): from 18 s (bands at 33 k-points) to 81 s (bands at 299 k-points) on 16 vCPUs (AMD EPYC), summing to 4.0 min.", "BoltzTraP2, band interpolation and Boltzmann transport (65 atoms, 5 bands, 350 irreducible k-points): 8 s on 4 vCPUs (AMD EPYC).", "Together these used 65 vCPU-minutes."]}}